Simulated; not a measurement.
{"formula": "TcF6", "space_group": "Pnma", "property": "magnetic ground state among collinear orders", "method": {"name": "r²SCAN+rVV10", "program": "dft", "known_error": "On insulators without a U in our tests, it told rightly whether a magnet has a net moment or is an antiferromagnet in 124 of 135, missed measured ordered moments by 0.4 μB on average, and gave an order to 9 of 22 that really have none. Its competing phases and elements may have used any of our builds. Put on one zero, their energies agreed within 0.13 meV per atom in nine of ten, but about one magnetic run in fifty ended in another state."}, "notes": ["The moments are spins alone, and a site's is that within a sphere whose radius is about 0.4 of its atom's shortest bond. That holds only a third to three quarters of a 4d or 5d ion's spin.", "A label such as F1 counts that element's sites, in the structure's order.", "Without a U, the gap in r²SCAN+rVV10 of a compound with moments on an open d shell can be several times too narrow."], "caution": "Some of these results are doubtful; see the notes after them.", "structure": {"cell": {"a": 9.094, "b": 8.395, "c": 4.807}, "sites": [["Tc", "4c", 0.1273, 0.25, 0.0829], ["F", "4c", 0.007, 0.25, 0.7759], ["F", "4c", 0.2478, 0.25, 0.3902], ["F", "8d", 0.015, 0.0945, 0.2391], ["F", "8d", 0.2399, 0.0945, 0.9286]], "relaxed_in": "r²SCAN+rVV10", "starting_structure": "a calculated one from the Materials Cloud three-dimensional crystals database, as copied in the data set Massive Atomic Diversity"}, "values": {"magnetic_order": "ferromagnetic", "kind_of_order_is_decided_in_this_method": false, "net_moment_μB_per_formula_unit": 1.0, "magnetisation_T": 0.13, "site_moments_μB": {"Tc": 0.52, "F1": 0.06, "F2": 0.06}, "list_of_orders": [{"order": "parallel spins", "energy_meV_per_magnetic_atom": 0}, {"order": "spins opposed in none of the Tc–Tc pairs at 4.81 Å, none at 4.82 Å and half at 4.86 Å", "energy_meV_per_magnetic_atom": 0.7}, {"order": "spins opposed in none of the Tc–Tc pairs at 4.81 Å, none at 4.82 Å and all at 4.86 Å", "energy_meV_per_magnetic_atom": 1.3}, {"order": "spins opposed in all of the Tc–Tc pairs at 4.81 Å, none at 4.82 Å and half at 4.86 Å", "energy_meV_per_magnetic_atom": 1.4}]}, "ground_state": {"method": "r²SCAN+rVV10", "program": "dft", "energy_above_hull_meV_per_atom": 0}, "notes_on_the_results": {"notes": ["By their coarse meshes of k-points, the list's energies can be several meV off.", "The magnetic order is undecided, since the lowest states are too close to rank with confidence. One of them has opposed spins and no net moment, and the values are for another.", "This is the lowest state found from 18 collinear starts. The list's distances and energies, per Tc, are from rougher runs with fewer k-points, on the structure relaxed from parallel spins. With the two compared states relaxed and with the full k-points, the best other state lies 0.6 meV per Tc higher. The gap depends on the order: in r²SCAN+rVV10 and on the same k-points, another state, with opposed spins and no net moment, has a gap that is 0.05 eV wider. In the rougher runs, an opposed order at +2.5 meV per Tc has a gap in r²SCAN+rVV10 that is 0.17 eV wider than parallel spins'. The list leaves out further states, from +1.4 up."]}}